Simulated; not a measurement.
{"formula": "AgZnGaTe3", "space_group": "Cm", "property": "point defect", "of": {"defect": "V on Zn's site"}, "method": {"name": "HSE06 supercell at one k-point, with the atoms held where r²SCAN+rVV10 left them after a search in PBEsol, and corrected for its size", "program": "VASP 6.6.1, with our DFT code for the band gap and the permittivities, and pydefect 0.10.1 for the correction", "known_error": "Twelve levels of V to Ni in five semiconductors, none an oxide or halide, lay 0.2 eV too near the valence band on average and up to 0.75."}, "notes": ["Where V has a partly filled d or f shell, its levels are less sure, since its structures and spins come from semilocal functionals, and a hybrid too can misplace such a shell.", "Only the nearest neighbours are listed, so longer bonds may be left out.", "The remaining notes are on the crystal's structure and ground state.", "r²SCAN+rVV10 puts Cu's and Ag's filled d levels too high, so such a compound's gap is typically 0.6 to 1.1 eV too narrow, and can close.", "With spin–orbit coupling a gap in r²SCAN+rVV10 is usually too narrow, so it needn't be nearer the real one than the gap without."], "caution": "Some of these results are doubtful; see the notes after them.", "structure": {"cell": {"a": 14.475, "b": 4.325, "c": 6.264, "beta": 115.54}, "sites": [["Ag", "2a", 0, 0, 0], ["Zn", "2a", 0.3327, 0, 0.3272], ["Ga", "2a", 0.6645, 0, 0.6748], ["Te", "2a", 0.1719, 0, 0.4286], ["Te", "2a", 0.4971, 0, 0.7254], ["Te", "2a", 0.8269, 0, 0.0819]], "relaxed_in": "r²SCAN+rVV10", "starting_structure": "a calculated one, made by putting other elements into a structure from the Materials Project or the Crystallography Open Database and relaxing it with the learned potential PET-OMat"}, "values": {"host_band_gap_eV": 0.98, "stable_charges": [0], "transition_levels": []}, "ground_state": {"method": "r²SCAN+rVV10", "program": "our DFT code", "energy_above_hull_meV_per_atom": 17, "magnetic_order": "none"}, "notes_on_the_results": {"notes": ["Charges from +3 to −3 were calculated, in a supercell of 48 atoms whose images lie 10.7 Å apart. There, at one mean-value k-point, away from Γ, VASP relaxed 41 defect structures with PBEsol, and then, with r²SCAN+rVV10, the best at each charge that the defect held. A relaxation stops, often at its first step in the second functional, once it is predicted to gain under 4 meV more in the first or 8 meV in the second, and that gain is counted. One that runs out of steps may have up to 50 meV left. The size correction (after Kumagai and Oba) uses a static permittivity of 10.5 to 11.2 by axis, from our DFT code's perturbation theory with r²SCAN. That functional gives this crystal a direct gap of only 0.53 eV, so the permittivity is a rough one, from a coarse k-mesh that avoids the points of high symmetry.", "VASP then ran HSE06 on four of the defect's structures and on the perfect cell, with the atoms held. Those are the states that were stable in r²SCAN or might become so, with any other spin that lay lowest in PBEsol but that neither of the two could hold, and the hybrid hasn't tested any other charge. The valence-band top is the perfect cell's highest level, moved by r²SCAN's step from its k-point to the true top, and the gap of 1.0 eV is HSE06's by our DFT code. These values leave out spin–orbit coupling, which narrows the ground state's gap by 0.11 eV.", "The defect is neutral at every Fermi level, with no level found in the gap. No positive state was found to be stable in the gap (though the crossing (+1/0) lies only 0.02 eV inside the valence band). No negative state was found to be stable in the gap.", "Counting from the valence-band top, the study from r²SCAN+rVV10's energies, in the same gap, has (+1/0) at 0.19 eV.", "At a charge of 0, with three unpaired electrons and 92% of the atoms' spin on one V, it has 4 Te at 2.67 to 2.74 Å, where Zn had 4 Te at 2.60 to 2.66 Å.", "In HSE06 some of the charge is in a band at a charge of +3, so that state is left out."]}, "run_times": {"this_property": ["Our DFT code, r²SCAN single point, 2 runs (6 atoms): 7 s (48 k-points) and 25 s (192 k-points) on 4 vCPUs (Intel Xeon).", "Our DFT code, r²SCAN single point with band energies, 3 runs (6 atoms, 135 k-points): from 12 s (bands at 4 k-points) to 43 s (bands at 204 k-points) on 4 vCPUs (Intel Xeon 6975P-C), summing to 71 s.", "Our DFT code, HSE06 single point with band energies (6 atoms, 100 k-points, bands at 3 k-points): 87 s on 16 vCPUs (AMD EPYC).", "Our DFT code, HSE06 single point (6 atoms, 100 k-points): 37 s on 16 vCPUs (AMD EPYC 9R45).", "Our DFT code, r²SCAN DFPT permittivity and Born charges with their ground state (6 atoms, 48 k-points): 2.8 min on 4 vCPUs (AMD EPYC 9R45).", "Our DFT code, r²SCAN DFPT Γ-point phonons with their ground state (6 atoms, 48 k-points): 9.1 min on 4 vCPUs (AMD EPYC 9R45).", "pydefect, finite-size charge corrections, 47 runs: 1 to 4 s each on 4 vCPUs, summing to 1.8 min.", "Its runs, timed or not, include those on the perfect crystal, and the semilocal search for the defect's structures."]}}